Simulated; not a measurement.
{"formula": "Cd3P2", "space_group": "P4_2/nmc", "property": "the gap and the moments in HISS, a hybrid with two range separations", "method": {"name": "a middle-range hybrid, starting from the crystal as relaxed in r²SCAN", "program": "dft", "run_in": "HISS", "in_general": "HISS has exact exchange only at middle range (Lucero et al., 2012). Spin–orbit coupling and zero-point motion are left out. Allowing for those, in our tests it usually beat HSE06 in main-group semiconductors above 1.5 eV (tetrahedral ones mostly within 0.3), copper and silver halides, and wide-gap ionic crystals, though there it stays too narrow. Narrower gaps were too wide, and transition-metal oxides' by up to 3 eV. The DFT code gives the levels and the moments, and our own scripts find the band edges among them.", "caveats": ["The authors of HISS fitted its three parameters partly to the band gaps of a small set of solids, and this crystal may have been among them.", "This is the tetragonal Cd₃P₂, of the Zn₃P₂ type. It has also been described as cubic."]}, "notes": ["The DFT code calculated the crystal as relaxed in r²SCAN, with no atom moved, in HISS, which has exact exchange only at middle range, on PBE: at most 36%, where two electrons are 0.8 Å apart, and none where they meet or are far apart."], "structure": {"origin_choice": 2, "cell": {"a": 8.788, "c": 12.341}, "sites": [["Cd", "8g", 0.25, 0.0398, 0.1325], ["Cd", "8g", 0.25, 0.5068, 0.3998], ["Cd", "8g", 0.25, 0.5355, 0.8511], ["P", "4c", 0.75, 0.25, 0.0073], ["P", "4d", 0.25, 0.25, 0.4906], ["P", "8f", 0.0075, 0.9925, 0.25]], "relaxed_in": "r²SCAN", "starting_structure": "a calculated one from the Materials Project"}, "values": {"band_gap_by_HISS_in_eV": 1.0, "excess_of_the_least_direct_gap_over_the_band_gap_by_HISS_in_eV": 0}, "notes_on_the_results": {"notes": ["Band gap (HISS): 1.00 eV, direct, at Γ. r²SCAN's own gap is 0.38 eV, and direct."]}, "run_times": {"this_calculation": ["HISS single point with band energies (40 atoms, 8 k-points, bands at 2 k-points): 4.8 min on 32 vCPUs (Intel Xeon)."]}}